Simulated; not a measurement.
{"formula": "Zn4P6N12Te", "space_group": "I-43m", "property": "Pockels effect", "method": {"name": "r²SCAN perturbation theory for χ⁽²⁾, the Raman tensors, the Born charges and the vibrations at Γ, in a clamped cell at 0 K and at low optical frequency", "program": "The DFT code, with our own scripts for combining those by Veithen, Gonze and Ghosez's formula", "known_error": "In our tests on ten bulk crystals with gaps over 1.5 eV in r²SCAN, a main entry was typically 16% from the measured one and 0.6 to 1.3 times it, but three or four times off against films of AlN and GaN, and other entries were rougher."}, "notes": ["r is in Voigt's notation, with x, y and z along a, b and c. Symmetry gives the entries that aren't listed, and all change sign in the inverted crystal.", "Each largest value is over all polarisations of the light and directions of the field. The field's sense, which isn't given, is the one that makes r positive, and its parts' signs follow that.", "A field E changes the refractive index n by −n³rE/2.", "A direction in square brackets is a lattice vector's.", "The values leave out spin–orbit coupling.", "The remaining notes are on the crystal's structure and ground state.", "The gap in r²SCAN is typically 20 to 30% too narrow, by our tests.", "With spin–orbit coupling a gap in r²SCAN is usually too narrow, so it needn't be nearer the real one than the gap without."], "structure": {"cell": {"a": 8.3}, "sites": [["Zn", "8c", 0.1804, 0.1804, 0.1804], ["P", "12d", 0.25, 0.5, 0], ["N", "24g", 0.1423, 0.1423, 0.4172], ["Te", "2a", 0, 0, 0]], "relaxed_in": "r²SCAN", "starting_structure": "a guess, made by putting other elements into another crystal's structure, and relaxing or resizing it with learned potentials"}, "values": {"largest_r_pm_per_V": 0.89, "largest_n3r_pm_per_V": 8.28, "largest_n3r_over_the_permittivity_along_the_field_pm_per_V": 0.99, "of_the_largest_r": {"light_polarised": "along [111]", "field": "along [111]", "electrons_part_pm_per_V": 0.74, "ions_part_pm_per_V": 0.15, "clamped_permittivity_along_the_field": 8.37, "vibrations_that_give_most": [{"frequency_cm-1": 202, "part_pm_per_V": -0.22, "kinetic_energy": "45% on Zn, 34% on N and 20% on P"}, {"frequency_cm-1": 555, "part_pm_per_V": 0.1, "kinetic_energy": "50% on P and 49% on N"}, {"frequency_cm-1": 436, "part_pm_per_V": 0.1, "kinetic_energy": "86% on N and 12% on P"}]}, "r_pm_per_V": {"r41": -0.77}, "electrons_parts_pm_per_V": {"r41": -0.64}, "ions_parts_pm_per_V": {"r41": -0.13}, "refractive_index": 2.106}, "ground_state": {"method": "r²SCAN", "program": "dft", "energy_above_hull_meV_per_atom": 0, "magnetic_order": "none"}, "notes_on_the_results": {"notes": ["The electrons' response keeps r²SCAN's own gap, which is about 5.0 eV on its k-mesh, though a mesh can miss the band edges. The cell is clamped, as above its acoustic resonances, so the part that a piezoelectric strain adds is left out.", "The product n³r is largest for about the same light and field as r.", "The ratio of n³r to the clamped permittivity along the field is largest for about the same light and field as r."]}, "run_times": {"this_property": ["r²SCAN DFPT Raman tensors and χ⁽²⁾ with their ground state (23 atoms, 3×3×3 k-mesh, further k-points of its own for the field's response): 57 s on 16 vCPUs (Intel Xeon).", "r²SCAN DFPT Γ-point phonons, permittivity and Born charges with their ground state (23 atoms, 32 k-points, further k-points of its own for the field's response): 34 s on 16 vCPUs (AMD EPYC).", "Together these used 24 vCPU-minutes."]}}